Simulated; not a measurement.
{"material": "amorphous Al₅₄P₂₄Si₂₂ oxide", "family": "silicate glasses and oxynitrides", "design": {"base": "Al", "second": "Si", "second_percent": 22, "third": "P", "third_percent": 24, "fourth": null, "fourth_percent": 0, "nitrogen": 0}, "nominal_atomic_percent": {"Al": 18.95, "O": 64.91, "P": 8.42, "Si": 7.72}, "method": "One cell of this glass, which learned potentials quenched from the melt and DFT then relaxed. One cell's values scatter about the glass's. Springs kept the hot anions from pairing. So fast a quench leaves more disorder than a real glass has, and the composition may really crystallise or unmix. VASP then calculated the cells in r²SCAN+rVV10 at one k-point, without spin. A cell counts as relaxed if no force is over 0.15 eV/Å. A learned potential proposes how the ions follow a strain or a field, and directions in which it slides are pinned. That can leave one cell's modulus a fifth too high. The moduli are Voigt's averages, an upper bound. Neighbours are counted within 1.32 times the cation's usual distance to its three nearest anions, and their means are over the cations. The mean bond length averages each kind of bond's median. The formation energy is from the elements' crystals and molecules, whose runs had their own cutoff and k-meshes, with no correction. The electrons' responses are plain r²SCAN's. The spectrum is of independent electrons on a finer mesh, with the empty bands raised by HSE06's shift. Tauc's line is fitted where α is 30,000 to 200,000 per cm, and no gap is given where it ends well below the cells' lowest transitions. The index is at 633 nm, from ε∞ in a finite field, with that spectrum's dispersion.", "check_against_measurements": {"summary": "Against measurements on dense films and bulk glasses of oxides and oxynitrides, this method's mean error, and its root-mean-square error in a change, were: density 1% low and 5% (45 cases); Young's modulus 18% low and 21% (29 cases); index 1% high and 3% (34 cases); dielectric constant κ 3% low and 37% (76 cases); Tauc gap 13% low and 23% (31 cases, and 1 with no value). Over amorphous materials of all sorts, they were 1% high and 2% for 50 bond lengths, and 1% high and 13% for 53 coordination numbers. No formation energy or thermal conductivity was compared.", "properties": {"density": {"bar": "met", "least_change_taken_as_resolved": "12%"}, "Young's modulus": {"bar": "missed, with an error in a change of 21% (23% among films), against a bar of 11% and 64% for predicting no change", "least_change_taken_as_resolved": "26%"}, "refractive index": {"bar": "missed, with an error in a change of 4.1% among films, against a bar of 3.5% and 19% for predicting no change", "least_change_taken_as_resolved": "7%"}, "dielectric constant κ": {"bar": "missed, with an error in a change of 37% (45% among films), against a bar of 15% and 90% for predicting no change", "least_change_taken_as_resolved": "45%"}, "Tauc gap": {"bar": "missed, with an error in a change of 23%, against a bar of 9% and 39% for predicting no change", "least_change_taken_as_resolved": "26%"}, "mean bond length": {"bar": "missed, with an error in a change of 2.7% among films, against a bar of 2% and 22% for predicting no change", "least_change_taken_as_resolved": "4%"}, "mean coordination number": {"bar": "missed, with an error in a change of 13% (15% among films), against a bar of 10% and 69% for predicting no change", "least_change_taken_as_resolved": "17%"}}}, "atoms_in_the_cell": {"Al": 20, "O": 66, "P": 8, "Si": 8}, "density_g_per_cm3": 2.628, "youngs_modulus_gpa": 92.744, "mean_coordination": 4.194, "mean_bond_length_angstrom": 1.697, "formation_energy_ev_per_atom": -2.933, "static_dielectric_constant": 5.282, "refractive_index": 1.552, "tauc_gap_ev": 6.522, "bulk_modulus_gpa": 52.88, "shear_modulus_gpa": 38.397, "electronic_dielectric_constant": 2.381, "hse06_gap_between_levels_at_gamma_ev": 6.018, "failures": [], "structure_from_the_learned_potential": {"cubic_cell_side_angstrom": 10.923, "positions_angstrom": {"Al": [[1.323, 2.635, 3.945], [9.706, 2.574, 5.695], [4.027, 2.076, 8.186], [8.49, 10.751, 1.386], [2.867, 10.572, 0.628], [3.276, 5.992, 5.877], [9.378, 6.713, 4.248], [8.176, 6.437, 9.671], [8.701, 5.288, 6.793], [5.724, 3.263, 2.689], [7.721, 6.011, 2.368], [0.553, 6.627, 6.838], [10.648, 9.036, 2.792], [10.641, 10.514, 10.795], [6.444, 6.448, 5.434], [5.936, 1.281, 5.386], [7.115, 3.958, 0.46], [6.12, 7.68, 7.456], [3.835, 7.916, 10.551], [9.96, 5.063, 1.038]], "O": [[6.877, 4.517, 2.186], [5.316, 8.925, 8.324], [6.377, 8.392, 5.676], [3.515, 6.027, 4.093], [2.86, 9.284, 7.37], [8.947, 7.949, 9.248], [0.133, 3.667, 8.03], [10.589, 9.788, 9.212], [8.523, 1.183, 8.372], [2.269, 7.864, 0.453], [1.722, 5.14, 6.547], [4.165, 4.109, 2.555], [6.525, 6.657, 9.053], [9.069, 0.589, 10.795], [8.367, 5.592, 0.297], [4.878, 6.624, 6.512], [0.478, 10.571, 3.188], [9.497, 5.855, 2.64], [4.505, 2.496, 9.774], [6.015, 2.523, 1.088], [7.547, 6.606, 6.837], [0.392, 6.236, 0.796], [0.153, 2.229, 2.732], [2.624, 5.898, 1.818], [1.953, 7.385, 5.959], [5.307, 2.476, 6.789], [8.768, 1.143, 2.489], [0.552, 6.037, 8.619], [9.862, 9.61, 1.278], [10.677, 8.149, 7.355], [1.875, 4.225, 3.505], [5.924, 2.343, 4.07], [5.212, 4.528, 8.062], [8.737, 3.624, 6.587], [6.546, 0.819, 10.168], [7.969, 3.026, 10.171], [7.284, 0.552, 6.139], [7.157, 7.509, 1.623], [7.583, 6.39, 4.117], [2.826, 10.135, 2.466], [9.17, 2.992, 4.06], [10.05, 6.044, 5.807], [0.649, 2.927, 5.596], [4.257, 0.633, 0.702], [6.353, 4.606, 5.724], [5.733, 8.814, 3.207], [1.053, 7.816, 2.608], [5.06, 10.765, 4.975], [6.949, 9.972, 1.418], [8.756, 9.688, 7.468], [5.008, 8.42, 0.855], [3.425, 9.551, 9.955], [1.273, 0.106, 0.25], [5.792, 4.821, 10.651], [1.949, 10.001, 4.966], [10.642, 4.315, 10.39], [9.159, 5.295, 8.6], [9.306, 3.428, 1.561], [9.665, 8.367, 3.985], [3.925, 8.486, 4.946], [2.346, 1.242, 3.876], [4.009, 6.497, 9.58], [9.851, 0.914, 6.161], [2.527, 2.712, 7.593], [4.214, 0.408, 8.056], [3.906, 4.275, 5.901]], "P": [[1.523, 6.984, 1.434], [1.943, 10.715, 3.565], [10.649, 4.82, 8.99], [6.207, 8.681, 1.758], [3.091, 5.023, 3.054], [9.561, 2.44, 2.7], [9.77, 8.869, 8.319], [5.239, 4.033, 6.567]], "Si": [[1.399, 3.588, 6.94], [8.596, 0.362, 6.986], [3.997, 9.827, 8.412], [2.664, 8.854, 5.849], [5.262, 1.598, 10.868], [5.301, 5.567, 9.376], [5.339, 9.232, 4.753], [7.997, 1.479, 9.836]]}}, "structure_relaxed_by_dft": {"cubic_cell_side_angstrom": 10.932, "positions_angstrom": {"Al": [[1.322, 2.627, 3.968], [9.702, 2.583, 5.696], [4.042, 2.078, 8.182], [8.501, 10.761, 1.391], [2.871, 10.574, 0.629], [3.275, 6.002, 5.891], [9.38, 6.724, 4.251], [8.182, 6.44, 9.675], [8.714, 5.3, 6.796], [5.732, 3.274, 2.686], [7.736, 6.013, 2.362], [0.548, 6.638, 6.842], [10.653, 9.042, 2.797], [10.645, 10.517, 10.801], [6.446, 6.447, 5.431], [5.924, 1.284, 5.386], [7.127, 3.962, 0.455], [6.129, 7.688, 7.456], [3.844, 7.929, 10.56], [9.975, 5.081, 1.039]], "O": [[6.9, 4.513, 2.187], [5.329, 8.931, 8.335], [6.376, 8.393, 5.68], [3.501, 6.042, 4.106], [2.874, 9.292, 7.374], [8.942, 7.949, 9.235], [0.141, 3.674, 8.052], [10.582, 9.783, 9.224], [8.528, 1.175, 8.379], [2.291, 7.862, 0.473], [1.716, 5.146, 6.556], [4.197, 4.165, 2.556], [6.534, 6.663, 9.05], [9.078, 0.578, 10.803], [8.376, 5.6, 0.298], [4.879, 6.626, 6.524], [0.486, 10.571, 3.187], [9.51, 5.868, 2.648], [4.519, 2.499, 9.772], [6.012, 2.532, 1.085], [7.547, 6.603, 6.837], [0.382, 6.273, 0.792], [0.154, 2.227, 2.755], [2.59, 5.889, 1.843], [1.956, 7.392, 5.979], [5.303, 2.487, 6.788], [8.781, 1.161, 2.471], [0.551, 6.046, 8.62], [9.871, 9.615, 1.282], [10.677, 8.154, 7.361], [1.913, 4.197, 3.53], [5.893, 2.346, 4.069], [5.229, 4.529, 8.066], [8.747, 3.637, 6.594], [6.553, 0.815, 10.182], [7.985, 3.019, 10.192], [7.263, 0.554, 6.159], [7.147, 7.5, 1.624], [7.585, 6.4, 4.114], [2.835, 10.151, 2.467], [9.169, 2.993, 4.062], [10.058, 6.053, 5.808], [0.637, 2.929, 5.611], [4.261, 0.626, 0.689], [6.346, 4.61, 5.72], [5.726, 8.802, 3.201], [1.054, 7.826, 2.617], [5.062, 10.77, 4.963], [6.968, 9.966, 1.435], [8.761, 9.696, 7.473], [5.021, 8.439, 0.845], [3.428, 9.559, 9.962], [1.274, 0.078, 0.247], [5.812, 4.826, 10.652], [1.957, 10.004, 4.961], [10.654, 4.341, 10.401], [9.172, 5.301, 8.606], [9.34, 3.446, 1.57], [9.671, 8.378, 3.996], [3.928, 8.485, 4.947], [2.344, 1.234, 3.888], [4.018, 6.504, 9.593], [9.837, 0.918, 6.149], [2.536, 2.71, 7.592], [4.231, 0.409, 8.062], [3.904, 4.288, 5.917]], "P": [[1.52, 6.995, 1.441], [1.948, 10.719, 3.565], [10.66, 4.831, 9.0], [6.212, 8.682, 1.758], [3.095, 5.03, 3.068], [9.575, 2.452, 2.702], [9.77, 8.874, 8.321], [5.239, 4.045, 6.572]], "Si": [[1.398, 3.588, 6.951], [8.589, 0.361, 6.988], [4.007, 9.836, 8.421], [2.67, 8.86, 5.852], [5.267, 1.598, 10.873], [5.312, 5.574, 9.38], [5.344, 9.234, 4.747], [8.011, 1.471, 9.846]]}}, "run_times": ["melt and quench on the learned potential PET-MAD-S 1.6 (with VASP's single points, to correct its pressure), 6 runs (97 to 103 atoms): 3,899 to 9,218 s each on 4 vCPUs (AMD EPYC, Intel Xeon).", "r²SCAN+rVV10 relaxation in VASP, 6 runs (97 to 103 atoms): 270 to 427 s each on 16 vCPUs (AMD EPYC, Intel Xeon).", "r²SCAN response to a field in VASP, 4 runs (102 to 103 atoms): 1,084 to 2,346 s each on 16 vCPUs (AMD EPYC, Intel Xeon).", "r²SCAN response to a field in VASP (again, by damped steps, as the Born charges had missed their sum rule), 3 runs (102 to 103 atoms): 1,582 to 2,778 s each on 16 vCPUs (AMD EPYC).", "r²SCAN+rVV10 force constants in VASP, 4 runs (102 to 103 atoms): 581 to 768 s each on 16 vCPUs (AMD EPYC).", "r²SCAN+rVV10 elastic constants in VASP, 6 runs (97 to 103 atoms): 599 to 1,877 s each on 16 vCPUs (AMD EPYC, Intel Xeon).", "HSE06 levels in VASP, 4 runs (102 to 103 atoms): 97 to 225 s each on 16 vCPUs (AMD EPYC, Intel Xeon).", "r²SCAN optical spectrum in VASP, 4 runs (102 to 103 atoms): 417 to 1,060 s each on 16 vCPUs (AMD EPYC)."]}